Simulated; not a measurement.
{"fragment": "Ru(dmbd)(CO)", "formula": "RuC7H10O", "abbreviations": {"dmbd": "2,3-dimethylbutadiene, C6H10"}, "face": "Ru(10-15)", "about": "Part of a network of reactions for the thermal atomic layer deposition of Ru on itself. The slab was cut from the crystal at rev-vdW-DF2's lattice (a = 2.711, c = 4.276 Å), and is 7.2 Å thick, with its lowest 50% of atoms held. It has narrow (0001) terraces, between steps of both close-packed sorts. In rev-vdW-DF2's tests of this slab with Cl, CO and an adatom, a finer k-mesh than the energies' moved an energy of adsorption by up to 0.01 eV (0.6%), a wider cell (where the site was the same) by 0.01 eV (0.6%), and more held layers by 0.13 eV (7.0%), where the percentages are of those energies' mean size.", "method": "Plane-wave PAW DFT. rev-vdW-DF2 made the structures and vibrations, from starts that learned potentials proposed, and r²SCAN+rVV10, optB88-vdW and RPBE are single points on those structures. optB88-vdW is close kin to rev-vdW-DF2, so their agreement shows little, and RPBE has no dispersion, so it binds large fragments too weakly. A star marks what is adsorbed. Each fragment is alone in its cell on a clean face, where a film that grows is crowded and rough. Energies are electronic, with no zero-point energy unless they say so. The slab is Ru80, with its lowest 40 atoms held, in a cell of 1.35 nm² by 25 Å, with a dipole correction. Its k-mesh is 2×2 shifted for structures and 3×3 for energies, which are extrapolated from a Gaussian smearing of 0.2 eV. Each energy had a search for lower electronic states. rev-vdW-DF2's also tested for a magnet, and the other methods have spin only where it found one. Free molecules and solids were relaxed in rev-vdW-DF2 too, in cells and meshes of their own, and each method has one cutoff for them and the slab. Atoms count as bonded within 1.22 times the sum of their covalent radii plus 0.1 Å, and hollows of different stacking aren't told apart. Wavenumbers are with the slab held still, so by the reduced mass the stretch of a bond to one of its atoms is too low, by up to about half where that atom is much the lighter.", "search": "The learned potential PET-MAD relaxed 112 starts, which were made by docking it at random sites. It then tried 96 changes to the lowest. Another learned potential relaxed 144 more starts. DFT relaxed 5 of the proposed structures.", "known_errors": ["Against 9 binding energies of H, O and small molecules on Ru, Rh and Ir, derived from measurements, the mean absolute error was 0.33 eV (29% of the mean size) in rev-vdW-DF2, 0.49 (43%) in r²SCAN+rVV10, 0.33 (29%) in optB88-vdW and 0.29 (25%) in RPBE. In rev-vdW-DF2, all of them were too strong. RPBE's error is mostly that of NH₃ and two alkanes, which it binds too weakly or not at all. In rev-vdW-DF2, 7 differences between them of over 0.2 eV (0.61 on average) were 25% off, and 100% had the right sign. So rev-vdW-DF2 missed our pass mark (0.2 eV and 25%, with differences under 50% off and 85% right in sign). Trends between faces are barely tested. No measured case had a halogen, a precursor or a large ligand, or was on Mo or a compound.", "In all 26 whole reactions that were checked against tabulated enthalpies (of metal halides, carbonyls and RuO₄), all four methods put the way from the gaseous precursor to the film too far uphill, by a mean 1.6 to 1.9 eV a molecule (47% to 57% of the mean size). Their spread doesn't show this error, and how it's shared among the steps is unknown.", "A random 75 early fragments were searched again, about three times as hard and from another seed. In rev-vdW-DF2 that found a state over 0.1 eV lower (3% of a mean formation energy) in 6 of them, by at most 0.8 eV. The larger ones among them had had about 50 to 65 starts on PET-MAD, where later ones have 112."], "first_starts_that_became_something_else_on_PET-MAD": {"RuH(CH3C(CH)C(CH2)CH3)(CO)*": 1, "Ru(dmbd)* + CO*": 1, "Ru(CO)* + dmbd*": 1}, "formation_energy_eV": {"reaction": "Ru(solid) + 7 CH4(g) + H2O(g) → Ru(dmbd)(CO)* + 10 H2(g)", "rev-vdW-DF2": 3.97, "r²SCAN+rVV10": 4.34, "optB88-vdW": 3.94, "RPBE": 6.74, "range": "2.80 eV, 59% of their mean size (0.40 eV without RPBE)", "signs": "agree"}, "in_rev-vdW-DF2": {"bonded": "Ru to 5 Ru; C to 1 Ru (×2); C to 2 Ru", "bonds_to_the_slab_Å": {"Ru1–Ru(s)": [2.52, 2.54, 2.59, 2.68, 2.71], "C10–Ru(s)": [2.14], "C11–Ru(s)": [2.27, 2.33], "C18–Ru(s)": [2.04]}, "own_bonds_Å": {"Ru1–C2": 2.14, "C2–C5": 1.43, "C5–C6": 1.51, "C6–H7": 1.14, "C5–C10": 1.46, "C10–C11": 1.46, "C10–C14": 1.51, "Ru1–C18": 2.04, "C18–O19": 1.19}, "bader_charge_e": -0.53, "bader_charges_e": {"Ru1": 0.24, "C2": -0.14, "C5": -0.07, "C6": -0.03, "C10": -0.09, "C11": -0.24, "C14": 0.03, "C18": 0.68, "O19": -1.12}, "work_function_eV": {"clean": 4.87, "with_it": 4.36}, "d_band_centre_of_the_bonded_atoms_when_clean_eV": -1.43, "largest_move_of_a_slab_atom_Å": 0.11, "wavenumbers_cm-1": "38 79 84 101 143 159 174 195 200 208 247 265 312 333 364 385 395 408 434 437 463 486 569 666 686 707 861 893 911 956 968 970 991 1010 1151 1202 1278 1318 1353 1355 1373 1381 1415 1427 1436 1486 1720 2465 2788 2890 2937 2962 2986 3003 3040 3047 3078", "poses_and_their_eV_above_it_on_the_structures_mesh": [["Ru to 5 Ru; C to 1 Ru (×2); C to 2 Ru", 0.0], ["Ru to 5 Ru; C to 1 Ru (×5)", 0.01], ["Ru to 5 Ru; C to 1 Ru (×3); C to 3 Ru", 0.26], ["Ru to 5 Ru; C to 1 Ru (×5)", 0.27]], "structure_Å": "Ru1 0.00 0.00 0.60; C2 0.56 -0.19 2.66; H3 0.07 0.62 3.21; H4 0.23 -1.19 2.97; C5 1.92 0.00 2.29; C6 2.49 1.39 2.50; H7 3.08 1.82 1.63; H8 3.27 1.38 3.28; H9 1.71 2.10 2.80; C10 2.85 -1.10 2.01; C11 2.33 -2.44 1.77; H12 3.07 -3.24 2.03; H13 1.31 -2.68 2.08; C14 4.31 -0.94 2.39; H15 4.75 0.00 2.02; H16 4.43 -0.96 3.49; H17 4.91 -1.76 1.96; C18 -1.88 -0.19 1.35; O19 -2.46 -0.25 2.39; Ru(s) -0.17 1.44 -1.49; Ru(s) 0.13 -1.39 -1.50; Ru(s) -2.26 -0.22 -0.65; Ru(s) 2.06 1.62 -0.10; Ru(s) 2.35 -1.12 -0.07; Ru(s) 2.71 -3.78 -0.10"}, "run_times": ["a search for a fragment's poses with the learned potential PET-MAD (99 atoms): 1,673 s on 16 vCPUs (Intel Xeon).", "relaxations with a learned potential, and not DFT (99 atoms): 34 s on one shared H100.", "rev-vdW-DF2 relaxation of a slab, 6 runs (80 to 99 atoms): 45 to 821 s each on 16 vCPUs (AMD EPYC, Intel Xeon).", "rev-vdW-DF2 single point on a slab, with a search for lower electronic states, 4 runs (80 to 99 atoms): 31 to 632 s each on 16 vCPUs (AMD EPYC, Intel Xeon).", "r²SCAN+rVV10 single point on a slab, with a search for lower electronic states, 2 runs (80 to 99 atoms): 170 to 539 s each on 16 vCPUs (AMD EPYC).", "optB88-vdW single point on a slab, with a search for lower electronic states, 2 runs (80 to 99 atoms): 45 to 197 s each on 16 vCPUs (AMD EPYC, Intel Xeon).", "RPBE single point on a slab, with a search for lower electronic states, 2 runs (80 to 99 atoms): 39 to 140 s each on 16 vCPUs (AMD EPYC, Intel Xeon).", "rev-vdW-DF2 force constants of an adsorbate by finite differences in the DFT code, 4 runs (99 atoms): 847 to 1,585 s each on 16 vCPUs (AMD EPYC, Intel Xeon)."]}